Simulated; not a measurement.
{"formula": "Ti2CP", "space_group": "P6_3/mmc", "property": "electric field gradients and quadrupole couplings", "method": {"name": "r²SCAN", "program": "dft", "known_error": "In our tests on 74 crystals, 83 quadrupole couplings of various elements lay typically 10% from the measured ones, and within 25% four times in five, though small ones can be far off."}, "notes": ["The gradients are for atoms at rest. Vzz is the tensor's principal value of largest size. A coupling is the size of eQVzz/h, for the isotope's tabulated quadrupole moment Q (Stone, IAEA, INDC(NDS)-0833, 2021)."], "caution": "Some of these results are doubtful; see the notes after them.", "structure": {"cell": {"a": 3.198, "c": 11.387}, "sites": [["Ti", "4f", "1/3", "2/3", 0.6021], ["C", "2a", 0, 0, 0], ["P", "2c", "1/3", "2/3", 0.25]], "relaxed_in": "r²SCAN", "starting_structure": "a calculated one, made by putting other elements into a structure from the Materials Project or the Crystallography Open Database and relaxing it with the learned potential PET-OMat"}, "values": {"sites": {"Ti": {"Vzz_1e21_V_per_m2": -0.85, "asymmetry": 0.0, "Vzz_axis": "along c", "isotope": "49Ti", "quadrupole_coupling_size_MHz": 5.05, "highest_NQR_line_MHz": 1.08}, "C": {"Vzz_1e21_V_per_m2": 0.26, "asymmetry": 0.0}, "P": {"Vzz_1e21_V_per_m2": -2.88, "asymmetry": 0.0}}}, "ground_state": {"method": "r²SCAN", "program": "dft", "energy_above_hull_meV_per_atom": 20, "magnetic_order": "none"}, "notes_on_the_results": {"notes": ["At C and P, a coarser mesh of k-points may change the gradient by up to a quarter, or by 0.04 × 10²¹ V/m² where it is small."]}, "run_times": {"this_property": ["r²SCAN single point with electric field gradients (8 atoms, 5,408 k-points): 9 s on 16 vCPUs (AMD EPYC).", "r²SCAN single point with electric field gradients (8 atoms, 2,400 k-points): 17 s on 4 vCPUs (AMD EPYC).", "Together these used 3.5 vCPU-minutes."]}}